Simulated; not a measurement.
{"formula": "K3Sc3USe8", "space_group": "R-3m", "property": "band gap", "method": {"name": "HSE06, without phonons or spin–orbit coupling", "program": "dft", "known_error": "We have no test on such magnets, and in our tests on four magnetic dioxides of actinides HSE06 missed the measured gap by 0.3 eV on average."}, "notes": ["HSE06 with spin–orbit coupling isn't set up here for magnets.", "Spin–orbit coupling, which is left out, splits a partly filled f shell, and may change this gap markedly.", "The remaining notes are on the crystal's structure and ground state.", "A partly filled 5f shell has several states in r²SCAN, and a calculation can end in one that is up to 0.1 eV per atom above the lowest, with another gap and another ranking of the magnetic orders.", "The ground state's moments on uranium are the spins alone, without the orbital moments that spin–orbit coupling brings. The real moments on uranium, and their order, may be quite different, or they may vanish.", "r²SCAN puts the filled 5f levels of uranium too high and the empty ones too low, so the real gap may be much wider than r²SCAN's.", "r²SCAN+rVV10 can choose the wrong magnetic order, or give one to a crystal that really has none."], "caution": "The crystal's structure or ground state is in some doubt; see the notes after the results.", "structure": {"cell": {"a": 7.972, "c": 22.795}, "sites": [["K", "9d", 0.5, 0, 0.5], ["Sc", "9e", 0.5, 0, 0], ["U", "3a", 0, 0, 0], ["Se", "6c", 0, 0, 0.268], ["Se", "18h", 0.1603, 0.8397, 0.5998]], "relaxed_in": "r²SCAN+rVV10", "starting_structure": "a calculated one from the Alexandria database"}, "values": {"band_gap_eV": 2.08, "gap_type": "direct", "valence_top_at": "Γ", "conduction_bottom_at": "Γ", "least_direct_gap_eV": 2.08, "band_gap_with_spin_orbit_eV": null}, "ground_state": {"method": "r²SCAN+rVV10", "program": "dft", "energy_above_hull_meV_per_atom": 6, "band_gap_eV": 0.34, "magnetic_order": "ferromagnetic", "kind_of_order_is_decided_in_this_method": false}, "notes_on_the_results": {"notes": ["Both edges belong to the majority spin.", "The remaining notes are on the crystal's structure and ground state.", "The magnetic order is undecided, since an order that lay near or below parallel spins in rougher runs has no final run on this structure.", "The gap depends on the magnetic order: on the k-points of the final runs in r²SCAN+rVV10, an order with opposed spins at +2.7 meV per U has a gap about 0.3 eV wider than the given order's.", "A distortion to a lower symmetry strains the crystal by up to 0.2% and shifts atoms by up to 0.01 Å, which is averaged out in the structure that is given."]}, "run_times": {"this_property": ["HSE06 single point with band energies, 2 runs (15 atoms, 3×3×3 k-mesh, bands at 5 k-points, spin-polarised): 30 to 71 min each on 16 vCPUs (Intel Xeon).", "PBEsol+U single point, 2 runs (15 atoms, 9 k-points, spin-polarised): 28 s to 4.2 min each on 4 vCPUs (Intel Xeon).", "PBEsol+U search for the lowest filling of the orbitals (15 atoms, 9 k-points, spin-polarised, light settings): 7.1 min on 4 vCPUs (Intel Xeon).", "Together these used 28 vCPU-hours."]}}